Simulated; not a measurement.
{"series": "XPS lines: the passivants of one O vacancy (at O176, a vacancy of O) in a stack of La-doped HfO₂/SiO₂ on Si(001), by the passivant", "what_changes": "the passivant. The atom with the hole differs too, as each member says", "about": "These values are gathered from the members' own records, and the series may have further members that aren't given here. A pair of members is compared in the methods that have both. The methods disagree on it if two put it in opposite orders, each by more than any stated margin, and it's otherwise too close to tell if one is within that margin. Signs are counted likewise. A percentage is null where the mean size is within the margin. Agreement between methods doesn't show that they're right.", "quantities": [{"quantity": "the change that the defect makes in an atom's O 1s binding energy, in eV, with the defect in charge +1", "methods_and_checks": ["XPS binding energies by ΔSCF in VASP 6.6.1, with plane waves to 420 eV and PAW potentials, in the screened hybrid HSE06, the meta-GGA r²SCAN and the GGA PBEsol, each self-consistent. A binding energy is the total energy with one core electron taken from one atom, less the ground state's, with the atoms held. The valence electrons relax about the hole. The hole is spherical and has no spin, and the other core electrons are frozen, so there are no multiplets, spin–orbit splittings, satellites or widths. The structures were relaxed beforehand in our DFT code's HSE06. The runs have the one k-point (¼, ¼, ¼). The electron leaves the cell, and the hole's periodic images are removed by this study's own solution of Komsa and Pasquarello's model, with the layers' calculated optical permittivities. That leaves a lone hole at its nearest interface, with the thick layer on each side going on for ever, and with any layer of under 8.5 Å between them as it is. No layer has free carriers. The defect has the lowest form that a search found near its site, from starts that were built by rule or proposed by learned potentials. It's named as it was built, and its bonds show what it became. Only a few of the added and near atoms have a hole. Most near ones were picked for a bond to an added atom or for the largest change of their potential in our DFT code, so they aren't typical. Each charge has the spin that a search for lower electronic states found in our DFT code, and keeps it with the hole. Of the charges that stayed at the defect, those given are up to three that HSE06 has lowest as the Fermi level crosses the gap of Si, with the one at its top, and the neutral one of a bare O vacancy. None under −4 was tried, and those over +4 only for some impurities and added protons. The defect's own images are removed by that model too, with static permittivities, and its cell is lined up with the clean stack at the far atoms. Each binding energy is calculated as a difference from the same line in a gas, and put on an absolute scale by the measured O 1s at 539.9 eV in H₂O (as given in Huang, J. Chem. Theory Comput., 20, 7990, 2024). A shift uses no measured value. The valence edge of Si is its bulk's, at the layer's middle in the clean stack, in each functional's own bands, and a crystal's includes spin–orbit coupling. Its distance from this cell's last filled level is our DFT code's, with r²SCAN's for PBEsol. A measurement from the Fermi level is higher by that level's height over the edge. Against measurements, this study's HSE06 values (r²SCAN's at metals) were off on average by 0.32 eV (28.4%) in 55 shifts of atoms at interfaces or defects (with the right sign in 50 of the 51 of 0.3 eV or more), 0.33 eV (12.1%) in 16 shifts between layers (with the right sign in 16 of the 16 of 0.3 eV or more) and 0.42 eV (42% of a typical shift of 1 eV) in 38 lines counted from another element's or from a metal's Fermi level. Our marks are 25% with nine right signs in ten for each of the first two groups, and 0.5 eV for the third. By those, the first misses. Without GeO₂'s values, whose miss led us to change Ge's PAW file, the first group was 0.29 eV (26.6%) off, and the first misses. 49 more measured values have no calculated one. A measured peak's assignment to a bonding is itself often inferred, and some were measured on another shell, as Ga's and Ge's 3d. Of the shifts in the first two groups, O's 12 were 0.50 eV (32.1%) off. As a test of the frozen core, HSE06's shifts between gas molecules were set against all-electron ΔSCF in PySCF: O 1s was, on average over 15 shifts, 0.02 eV (1%) off. Each value is one atom's, in one small model, and atoms of one bonding differ by a few tenths of an eV in a glass. The core is frozen but for the hole."], "members": [{"member": "a vacancy of O, with F (built at O176), at interface 2: O190, 2.5 Å from the defect's centre, with bonds to two Si and one La", "HSE06": 0.91, "r²SCAN": 0.87, "PBEsol": 0.8}, {"member": "a vacancy of O, with H (built at O176), at interface 2: O190, 3.7 Å from the defect's centre, with bonds to one La and one Si", "note": "With the defect in charge +1, Si206 lies 2.1 Å from its own site in the clean stack; H288 lies 2.0 Å from the site of O176, on which it was put; 17 bonds beyond the defect's own atoms have formed or broken, so the changes include a rearrangement of the stack.", "HSE06": -2.05, "r²SCAN": -2.02, "PBEsol": -1.92}, {"member": "a vacancy of O, with H (built at O176), at interface 2: O284, 4.9 Å from the defect's centre, with bonds to two Hf and one La", "note": "With the defect in charge +1, Si206 lies 2.1 Å from its own site in the clean stack; H288 lies 2.0 Å from the site of O176, on which it was put; 17 bonds beyond the defect's own atoms have formed or broken, so the changes include a rearrangement of the stack.", "HSE06": 0.1, "r²SCAN": 0.07, "PBEsol": 0.05}], "agreement": {"margin": 0.1, "all methods": {"on_each_member's_sign": {"agree": 2, "disagree": 0, "too_close_to_tell": 1}, "on_each_pair's_order": {"agree": 3, "disagree": 0}}, "r²SCAN against HSE06": {"on_each_member's_sign": {"agree": 2, "disagree": 0, "too_close_to_tell": 1}, "on_each_pair's_order": {"agree": 3, "disagree": 0}, "mean_difference": -0.0133, "mean_absolute_difference_as_percent_of_the_mean_size": 3.3, "mean_absolute_difference_in_changes_between_members_as_percent_of_their_mean_size": 2.4}, "PBEsol against HSE06": {"on_each_member's_sign": {"agree": 2, "disagree": 0, "too_close_to_tell": 1}, "on_each_pair's_order": {"agree": 3, "disagree": 0}, "mean_difference": -0.01, "mean_absolute_difference_as_percent_of_the_mean_size": 9.5, "mean_absolute_difference_in_changes_between_members_as_percent_of_their_mean_size": 8.1}}}, {"quantity": "the change that the defect makes in an atom's Si 2p binding energy, in eV, with the defect in charge +1", "methods_and_checks": ["XPS binding energies by ΔSCF in VASP 6.6.1, with plane waves to 420 eV and PAW potentials, in the screened hybrid HSE06, the meta-GGA r²SCAN and the GGA PBEsol, each self-consistent. A binding energy is the total energy with one core electron taken from one atom, less the ground state's, with the atoms held. The valence electrons relax about the hole. The hole is spherical and has no spin, and the other core electrons are frozen, so there are no multiplets, spin–orbit splittings, satellites or widths. The structures were relaxed beforehand in our DFT code's HSE06. The runs have the one k-point (¼, ¼, ¼). The electron leaves the cell, and the hole's periodic images are removed by this study's own solution of Komsa and Pasquarello's model, with the layers' calculated optical permittivities. That leaves a lone hole at its nearest interface, with the thick layer on each side going on for ever, and with any layer of under 8.5 Å between them as it is. No layer has free carriers. The defect has the lowest form that a search found near its site, from starts that were built by rule or proposed by learned potentials. It's named as it was built, and its bonds show what it became. Only a few of the added and near atoms have a hole. Most near ones were picked for a bond to an added atom or for the largest change of their potential in our DFT code, so they aren't typical. Each charge has the spin that a search for lower electronic states found in our DFT code, and keeps it with the hole. Of the charges that stayed at the defect, those given are up to three that HSE06 has lowest as the Fermi level crosses the gap of Si, with the one at its top, and the neutral one of a bare O vacancy. None under −4 was tried, and those over +4 only for some impurities and added protons. The defect's own images are removed by that model too, with static permittivities, and its cell is lined up with the clean stack at the far atoms. Each binding energy is calculated as a difference from the same line in a gas, and put on an absolute scale by the measured Si 2p at 107.3 eV in SiH₄ (as given in Ozaki, arXiv:1607.05544, 2016). A shift uses no measured value. The valence edge of Si is its bulk's, at the layer's middle in the clean stack, in each functional's own bands, and a crystal's includes spin–orbit coupling. Its distance from this cell's last filled level is our DFT code's, with r²SCAN's for PBEsol. A measurement from the Fermi level is higher by that level's height over the edge. Against measurements, this study's HSE06 values (r²SCAN's at metals) were off on average by 0.32 eV (28.4%) in 55 shifts of atoms at interfaces or defects (with the right sign in 50 of the 51 of 0.3 eV or more), 0.33 eV (12.1%) in 16 shifts between layers (with the right sign in 16 of the 16 of 0.3 eV or more) and 0.42 eV (42% of a typical shift of 1 eV) in 38 lines counted from another element's or from a metal's Fermi level. Our marks are 25% with nine right signs in ten for each of the first two groups, and 0.5 eV for the third. By those, the first misses. Without GeO₂'s values, whose miss led us to change Ge's PAW file, the first group was 0.29 eV (26.6%) off, and the first misses. 49 more measured values have no calculated one. A measured peak's assignment to a bonding is itself often inferred, and some were measured on another shell, as Ga's and Ge's 3d. Of the shifts in the first two groups, Si's 36 were 0.20 eV (10.8%) off. As a test of the frozen core, HSE06's shifts between gas molecules were set against all-electron ΔSCF in PySCF: Si 2p was, on average over 5 shifts, 0.26 eV (12%) too large. Each value is one atom's, in one small model, and atoms of one bonding differ by a few tenths of an eV in a glass. The core is frozen but for the hole."], "members": [{"member": "a vacancy of O, with F (built at O176), at interface 2: Si206, bonded to the added F, with bonds to three O and one F", "HSE06": 1.5, "r²SCAN": 1.43, "PBEsol": 1.31}, {"member": "a vacancy of O, with H (built at O176), at interface 2: Si206, bonded to the added H, with bonds to three O and one H", "note": "With the defect in charge +1, Si206 lies 2.1 Å from its own site in the clean stack; H288 lies 2.0 Å from the site of O176, on which it was put; 17 bonds beyond the defect's own atoms have formed or broken, so the changes include a rearrangement of the stack.", "HSE06": -0.05, "r²SCAN": -0.09, "PBEsol": -0.1}], "agreement": {"margin": 0.1, "all methods": {"on_each_member's_sign": {"agree": 1, "disagree": 0, "too_close_to_tell": 1}, "on_each_pair's_order": {"agree": 1, "disagree": 0}}, "r²SCAN against HSE06": {"on_each_member's_sign": {"agree": 1, "disagree": 0, "too_close_to_tell": 1}, "on_each_pair's_order": {"agree": 1, "disagree": 0}, "mean_difference": -0.055, "mean_absolute_difference_as_percent_of_the_mean_size": 7.1, "mean_absolute_difference_in_changes_between_members_as_percent_of_their_mean_size": 1.9}, "PBEsol against HSE06": {"on_each_member's_sign": {"agree": 1, "disagree": 0, "too_close_to_tell": 1}, "on_each_pair's_order": {"agree": 1, "disagree": 0}, "mean_difference": -0.12, "mean_absolute_difference_as_percent_of_the_mean_size": 15.5, "mean_absolute_difference_in_changes_between_members_as_percent_of_their_mean_size": 9.0}}}]}